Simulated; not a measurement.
{"formula": "Ba4InSn3", "space_group": "Pmm2", "property": "optical response and colour of a metal", "method": {"name": "r²SCAN", "program": "dft", "known_error": "In our tests on 21 metals, its reflectance near 633 nm missed the measured one by 4 percentage points in the median, but by 19 to 28 in copper, TiN and AuAl₂, and in an earlier test by 38 in VN."}, "notes": ["The spectrum is that of independent particles, without local fields or spin–orbit coupling. The free electrons' damping isn't calculated, but taken as 0.1 eV. The transitions between bands are smeared by 0.1 eV, and their lifetimes, which would smooth peaks and dips, are left out.", "A reflectance is a flat surface's at normal incidence, and the colour is that of its mirror reflection in daylight. They and ε are means over polarisations. The film is free-standing and has that mean ε, and the sunlight is AM1.5G. The sphere is far smaller than the wavelength, and a value for a range is a mean over photon energy.", "The lowest plasmon is taken as the first energy at which ε₁ rises through zero with an ε₂ under 2, or under 5 if that zero is sharp. The strongest peak of energy loss can lie far higher. Over 8 eV ε₁ often grazes zero, so the plasmon can be many eV wide, and another zero could have counted. Its energy hasn't been tested against measurement."], "values": {"unscreened_plasma_energy_of_free_electrons_eV": 1.75, "least_unscreened_plasma_energy_over_polarisations_eV": 0.31, "polarisation_of_plasmon_and_onset": "along b", "lowest_plasmon_eV": 9.95, "interband_onset_eV": null, "reflectance_percent": {"450 nm": 43, "550 nm": 44, "633 nm": 43, "650 nm": 43}, "permittivity_at_633_nm": {"ε1": 8.3, "ε2": 15}, "interband_ε2": {"0.5 eV": 6.8, "0.75 eV": 12, "1 eV": 7.4, "1.25 eV": 7.9, "1.5 eV": 9.9, "2 eV": 15, "3 eV": 12, "5 eV": 5.2}, "colour_CIELAB": {"L*": 72, "a*": 1, "b*": 0, "C*": 1}, "sunlight_absorbed_by_an_opaque_piece_percent": 59, "daylight_through_a_10_nm_film_percent": 31, "width_of_hyperbolic_range_eV": 0.01, "absorption_of_a_small_sphere_in_water_um2_per_um3": {"400 to 700 nm": 14, "700 to 1350 nm": 4.1}, "mean_interband_ε2_from_800_to_2500_nm": 8.9}, "structure": {"cell": {"a": 4.762, "b": 5.31, "c": 12.83}, "sites": [["Ba", "1a", 0, 0, 0], ["Ba", "1b", 0, 0.5, 0.4952], ["Ba", "1c", 0.5, 0, 0.2698], ["Ba", "1d", 0.5, 0.5, 0.7707], ["In", "1a", 0, 0, 0.7033], ["Sn", "1b", 0, 0.5, 0.2046], ["Sn", "1c", 0.5, 0, 0.5618], ["Sn", "1d", 0.5, 0.5, 0.0635]], "relaxed_in": "r²SCAN", "starting_structure": "a calculated one, made by putting other elements into a structure from the Materials Project or the Crystallography Open Database and relaxing it with the learned potential PET-OMat"}, "ground_state": {"method": "r²SCAN", "program": "dft", "energy_above_hull_meV_per_atom": 10, "magnetic_order": "none"}, "notes_on_the_results": {"notes": ["The free electrons' plasma energy is 1.75 eV (2.0 along a, 2.2 along b and 0.3 along c). The plasmon is given for light polarised along b, where the crystal conducts best. That polarisation's ε₁ first rises through zero at 0.58 eV, but with an ε₂ of 11 that is too damped to count as a plasmon. The lowest zero that is sharp, or has little loss, is the plasmon at 9.95 eV.", "Up to 8 eV, the mean ε₂ of the transitions between bands has local peaks of 13 at 0.7 eV and 15 at 2.0 eV. For light polarised along b, the ε₂ of the transitions between bands is already over 1 at 0.3 eV, the lowest energy that is looked at, so no onset is given. A clear window, in which it stays under 1 just above the plasmon, is looked for only where the plasmon lies under 5 eV.", "At 633 nm, by axis, ε is 3.3 + 21i along a, 8.0 + 7.8i along b and 14 + 16i along c. Depending on the polarisation, it reflects 52% along a, 33% along b and 45% along c, a contrast of 19 points.", "The absorption of a small sphere of it in water has no strong, clear peak between 0.5 and 5 eV, but rises to 96 μm² per μm³ by 5 eV. The sphere's plasmon needs ε₁ near −3.5 and a small ε₂.", "From 2.75 eV to 4.24 eV, ε₁ is negative for one polarisation and positive for another, and that is the widest of several such stretches. But to count as hyperbolic it has to be larger in size than ε₂ in both, and no such range is 0.05 eV wide. Within that stretch it comes nearest at 3.15 eV, where ε is −2.4 + 11i along a, 2.6 + 11i along b and −0.79 + 13i along c."]}, "run_times": {"this_property": ["r²SCAN single point with independent-particle optics (8 atoms, 192 k-points, 96-point k-mesh for the optics, 153 bands, k·p interpolation between the k-points): 2.1 min on 4 vCPUs (AMD EPYC)."]}}